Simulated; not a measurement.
{"compound": "Cu4(hmds)4", "formula": "C24H72Cu4N4Si8", "g_per_mol": 895.7, "ligands_with_charges_guessed_from_their_bond_lengths": {"hmds": "C[Si](C)(C)[N-][Si](C)(C)C, bound by 1 N to 2 metal atoms"}, "crystal": "The start is a measured structure (at 296 K, Alicia M. James et al., 1998, doi:10.1021/ic971341p; COD 4322904). As it's used here, it's in P2/c and is made of molecules, with 2 C24H72Cu4N4Si8 in a primitive cell.", "method": "Plane-wave PAW DFT in VASP 6.6.1, at 520 eV, without spin–orbit coupling. rev-vdW-DF2 relaxed the crystal, with its cell and in its starting symmetry unless a mode at Γ proved clearly unstable, and the free molecule. r²SCAN-D4, r²SCAN+rVV10 and, in all but the dearest crystals, PBE0-D4 are single points on those structures. The compound is taken to stay this crystal and to evaporate whole: melting, other crystal forms, the loss of a ligand and decomposition weren't calculated, so a value doesn't show that it can be sublimed. Each molecule is in a cube that keeps it over 9 Å from its images, with a dipole correction. The crystal's k-mesh is 2×2×1 for its energies, in a primitive cell of 9.2×13.2×17.8 Å, and repeats over at least 10.5 Å for its relaxation. PBE0's exact exchange is cut off at 7 Å in both phases. No other size of molecule was tried in the vapour. Its vibrations weren't calculated, so it has no vapour pressure, and the crystal's stability is untested.", "known_errors": ["In a check against measurements, rev-vdW-DF2 met our marks for enthalpies and temperatures, but missed our mark for changes between like compounds. They're mostly halides, carbonyls, cyclopentadienyls and β-diketonates, with no amide or alkoxide. Some vibrations, single points and gases' shapes were redone after its first scores.", "On 69 measured crystals the enthalpy's mean error was 13% in rev-vdW-DF2, 13% in r²SCAN-D4, 19% in r²SCAN+rVV10 and 11% in PBE0-D4, with biases of +8%, +3%, +17% and +3%. Part of that is the measurements', as two of one compound differ by 13% on average, in the 39 that have several. In rev-vdW-DF2 the change between 92 like pairs was off by 14 kJ/mol (81% of its mean size), with the right sign in 40 of the 53 changes of 10 kJ/mol or more.", "On 29, the kelvins at which a measured pressure is reached were off by 8%, 12%, 8% and 12%, in that order of methods, and the pressures by a mean 1.0, 1.6, 1.0 and 1.7 powers of ten. For the 16 metal-organics, hypothetical packings included, log10 of the calculated pressure over the measured one averaged +1.2, +1.9, +0.1 and +2.4, and 9 M(acac)3's entropies of sublimation were 12 to 20% too high, which r²SCAN+rVV10's high enthalpies offset.", "Hypothetical packings were off by 24% in 25 enthalpies and 15% in 6 temperatures, in rev-vdW-DF2. The worst temperature, ZrBr4's, was off by -44%.", "A second DFT program, our DFT code, repeated 44 early crystals' static energies on the same structures. It differed by a mean 1.5% in r²SCAN+rVV10, but was always lower in rev-vdW-DF2: by 4 to 7% for compounds with carbon, and by up to 18% for halides.", "In small crystals, 680 eV (six tested) or finer grids (five) moved the static energies by 0.6% at most. Another 3 Å on the least vacuum and the mesh's least repeat (eleven) moved them by up to 0.3%, or 2% in SbI3. A larger cell for the vibrations moved six crystals' entropies by up to 1.6%, and their lowest optical modes by up to 7%, but in 39 whose first cell had forces of over 0.04 eV/Å it moved the entropy by up to 6%, and in 17 of those a low mode by 10 to 58%. ", "For a random 30 early molecules of over 35 atoms, a longer search of the gas's shapes, from another seed, gained at most 0.6 kJ/mol (0.3% of the static energy). "], "spin": {"net_unpaired_electrons": "0", "about": "No other spin of the crystal's own molecule was calculated. The monomer's spin was chosen separately."}, "sublimation": [{"change": "Cu4(hmds)4, crystal → Cu4(hmds)4, gas", "static_energy_kJ_per_mol": {"rev-vdW-DF2": 185.1, "r²SCAN-D4": 164.9, "r²SCAN+rVV10": 187.3, "PBE0-D4": 158.1, "range": "29.2 kJ/mol, 17% of their mean size"}, "enthalpy_at_298_K_kJ_per_mol_guessed_as_2RT_less": {"rev-vdW-DF2": 180.2, "r²SCAN-D4": 160.0, "r²SCAN+rVV10": 182.4, "PBE0-D4": 153.2, "range": "29.2 kJ/mol, 17% of their mean size"}}, {"change": "1/4 Cu4(hmds)4, crystal → CuC6H18NSi2 (the monomer), gas", "static_energy_kJ_per_mol": {"rev-vdW-DF2": 278.8, "r²SCAN-D4": 294.8, "r²SCAN+rVV10": 302.9, "PBE0-D4": 282.9, "range": "24.1 kJ/mol, 8% of their mean size"}, "enthalpy_at_298_K_kJ_per_mol_guessed_as_2RT_less": {"rev-vdW-DF2": 273.8, "r²SCAN-D4": 289.9, "r²SCAN+rVV10": 297.9, "PBE0-D4": 277.9, "range": "24.1 kJ/mol, 8% of their mean size"}}], "parts_of_the_first_static_energy_kJ_per_mol": {"parting_the_rigid_molecules_in_rev-vdW-DF2": 191.4, "their_relaxing_in_the_gas_in_rev-vdW-DF2": -6.3, "the_D4_term_of_r²SCAN-D4": 127.7, "the_D4_term_of_PBE0-D4": 194.2}, "in_rev-vdW-DF2": {"mean_bonds_Å": {"measured": {"Cu–N": 1.927, "Cu to Cu (bridged, and perhaps no bond)": 2.697}, "relaxed_crystal": {"Cu–N": 1.915, "Cu to Cu (bridged, and perhaps no bond)": 2.644}, "gas": {"Cu–N": 1.913, "Cu to Cu (bridged, and perhaps no bond)": 2.641}}, "crystal": {"density_g_per_cm3": 1.379, "short_contacts_between_molecules_Å": {"H···H": 2.18, "C···C": 3.44, "C···H": 2.94}, "space_group": "P2/c", "hall_symbol": "-P 2yc", "cell_Å_and_degrees": [9.164, 13.243, 19.898, 90.0, 116.717, 90.0], "fractional_sites": "Cu 0.1132 0.6524 0.3211; Cu 0.1132 0.8519 0.3207; Si 0.8858 0.4792 0.2868; Si 0.4391 0.7459 0.4132; Si 0.1872 0.7626 0.4735; Si 0.8676 0.0251 0.2770; N 0.0000 0.5482 0.2500; N 0.2310 0.7520 0.3954; N 0.0000 0.9568 0.2500; C 0.7735 0.3693 0.2244; C 0.0233 0.4310 0.3843; C 0.7224 0.5589 0.2923; C 0.4582 0.7788 0.3260; C 0.5704 0.8392 0.4872; C 0.5270 0.6156 0.4439; C 0.9723 0.7226 0.4494; C 0.2175 0.8969 0.5090; C 0.3241 0.6797 0.5548; C 0.9750 0.1355 0.3399; C 0.7911 0.9444 0.3320; C 0.6839 0.0752 0.1923; H 0.6894 0.3959 0.1675; H 0.8536 0.3115 0.2189; H 0.6988 0.3319 0.2480; H 0.9493 0.3951 0.4087; H 0.1129 0.3750 0.3852; H 0.0922 0.4934 0.4220; H 0.6720 0.5192 0.3261; H 0.7678 0.6326 0.3188; H 0.6210 0.5720 0.2360; H 0.5759 0.7508 0.3310; H 0.3612 0.7443 0.2754; H 0.4553 0.8610 0.3172; H 0.6925 0.8401 0.4888; H 0.5205 0.9164 0.4735; H 0.5868 0.8208 0.5441; H 0.6551 0.6144 0.4530; H 0.5257 0.5915 0.4966; H 0.4585 0.5587 0.4005; H 0.8812 0.7574 0.3972; H 0.9583 0.6400 0.4438; H 0.9431 0.7458 0.4953; H 0.1556 0.9091 0.5448; H 0.3479 0.9148 0.5431; H 0.1678 0.9521 0.4626; H 0.2914 0.6907 0.6015; H 0.3084 0.5988 0.5399; H 0.4547 0.6983 0.5769; H 0.8875 0.1753 0.3547; H 0.0782 0.1103 0.3926; H 0.0220 0.1915 0.3136; H 0.6865 0.9822 0.3348; H 0.7486 0.8701 0.3060; H 0.8851 0.9328 0.3903; H 0.5988 0.1117 0.2103; H 0.6171 0.0143 0.1525; H 0.7179 0.1318 0.1614"}, "gas": {"Cu4(hmds)4": {"search": "The learned potential OrbMol-v2 relaxed 40 shaken starts, with any groups turned, and no other isomer tried. DFT relaxed the shape that it has in the crystal's start, and the potential's lowest. They ended within 0.3 kJ/mol.", "ligand_atoms_at_bonding_distance": "Cu has 2 N (×4)", "dipole_D": 0.0, "structure_Å": "Cu 0.259 -0.230 -1.835; Cu -1.819 0.302 -0.295; Cu 1.819 -0.302 0.295; Cu -0.259 0.230 1.835; Si -2.343 -1.410 -2.819; Si -1.933 1.607 -3.017; Si 3.069 0.764 -2.328; Si 2.626 -2.223 -1.893; Si -2.525 2.219 2.030; Si -3.170 -0.759 2.191; Si 1.799 -1.573 3.117; Si 2.476 1.376 2.720; N -1.598 0.074 -2.181; N 2.129 -0.546 -1.578; N -2.129 0.546 1.578; N 1.598 -0.074 2.181; C -4.142 -1.141 -3.321; C -1.400 -2.040 -4.327; C -2.381 -2.780 -1.532; C -1.876 1.418 -4.895; C -0.651 2.919 -2.607; C -3.634 2.271 -2.545; C 2.802 2.405 -1.452; C 4.927 0.443 -2.239; C 2.595 0.976 -4.142; C 1.237 -3.440 -1.542; C 4.110 -2.695 -0.828; C 3.089 -2.497 -3.702; C -1.733 3.463 0.866; C -1.944 2.595 3.785; C -4.380 2.557 1.940; C -2.307 -2.428 2.128; C -3.636 -0.502 4.001; C -4.762 -0.877 1.185; C 3.595 -1.858 3.620; C 1.311 -3.088 2.118; C 0.749 -1.532 4.684; C 4.285 1.300 2.188; C 2.423 1.582 4.595; C 1.721 2.949 2.022; H -4.747 -0.778 -2.474; H -4.272 -0.439 -4.158; H -4.565 -2.110 -3.636; H -1.819 -3.004 -4.660; H -1.455 -1.340 -5.174; H -0.333 -2.199 -4.100; H -2.624 -3.736 -2.028; H -1.420 -2.911 -1.016; H -3.157 -2.596 -0.774; H -2.017 2.413 -5.349; H -0.898 1.038 -5.232; H -2.657 0.758 -5.301; H -1.019 3.904 -2.946; H -0.446 2.997 -1.531; H 0.300 2.727 -3.127; H -3.793 3.263 -3.003; H -4.447 1.612 -2.883; H -3.735 2.386 -1.453; H 3.203 3.220 -2.078; H 1.742 2.624 -1.265; H 3.335 2.437 -0.490; H 5.452 1.321 -2.653; H 5.265 0.317 -1.198; H 5.256 -0.436 -2.813; H 3.122 1.845 -4.571; H 2.856 0.095 -4.746; H 1.513 1.149 -4.260; H 0.744 -3.261 -0.577; H 0.471 -3.413 -2.332; H 1.649 -4.464 -1.518; H 4.354 -3.761 -0.971; H 5.007 -2.110 -1.082; H 3.906 -2.538 0.243; H 3.315 -3.568 -3.846; H 2.254 -2.244 -4.375; H 3.973 -1.929 -4.027; H -1.801 4.471 1.311; H -0.670 3.258 0.678; H -2.254 3.495 -0.103; H -2.119 3.659 4.021; H -2.475 1.993 4.537; H -0.867 2.398 3.906; H -4.551 3.624 2.159; H -4.777 2.360 0.931; H -4.975 1.975 2.659; H -3.051 -3.227 2.286; H -1.816 -2.621 1.165; H -1.552 -2.519 2.924; H -4.217 -1.378 4.339; H -2.742 -0.433 4.642; H -4.254 0.390 4.181; H -5.357 -1.743 1.520; H -5.387 0.022 1.290; H -4.552 -1.009 0.111; H 3.663 -2.835 4.129; H 4.259 -1.899 2.741; H 3.991 -1.100 4.311; H 1.222 -3.956 2.795; H 0.348 -2.972 1.604; H 2.076 -3.336 1.366; H 0.816 -2.500 5.209; H -0.313 -1.348 4.454; H 1.075 -0.748 5.383; H 4.797 2.241 2.453; H 4.828 0.476 2.675; H 4.382 1.161 1.099; H 2.919 2.532 4.856; H 1.386 1.639 4.965; H 2.937 0.781 5.147; H 2.421 3.788 2.178; H 1.518 2.886 0.944; H 0.782 3.205 2.535"}, "CuC6H18NSi2 (the monomer)": {"search": "The learned potential OrbMol-v2 relaxed 24 shaken starts, with its groups turned and its ligands swung about the metal. DFT relaxed the shape that it has in the crystal's start, and the potential's lowest. They ended within 0.3 kJ/mol.", "net_unpaired_electrons": 0, "ligand_atoms_at_bonding_distance": "Cu has 1 N", "dipole_D": 2.25, "structure_Å": "Cu -0.666 1.053 -1.419; Si -0.891 0.201 1.438; Si 1.355 -0.917 -0.462; N 0.001 0.091 -0.049; C -2.559 1.028 1.142; C -1.211 -1.518 2.151; C 0.044 1.217 2.721; C 2.309 -0.175 -1.907; C 0.814 -2.656 -0.947; C 2.530 -1.048 1.010; H -3.136 1.098 2.079; H -2.434 2.054 0.756; H -3.163 0.460 0.417; H -1.774 -1.445 3.096; H -1.801 -2.131 1.451; H -0.275 -2.059 2.365; H 0.236 2.235 2.347; H -0.532 1.302 3.657; H 1.017 0.762 2.964; H 1.684 -0.119 -2.815; H 2.658 0.843 -1.672; H 3.192 -0.787 -2.155; H 1.678 -3.288 -1.211; H 0.273 -3.150 -0.125; H 0.139 -2.627 -1.818; H 2.920 -0.059 1.297; H 2.044 -1.489 1.894; H 3.388 -1.690 0.751"}}}, "run_times": ["r²SCAN single point on a molecule, to choose its spin, in VASP (112 atoms): 89 s on 32 vCPUs (AMD EPYC).", "rev-vdW-DF2 relaxation of a crystal and its cell in VASP (224 atoms): 1,580 s on 32 vCPUs (AMD EPYC).", "single points on a crystal, up to r²SCAN+rVV10, in VASP (224 atoms): 846 s on 32 vCPUs (AMD EPYC).", "single points on a crystal, up to PBE0, in VASP (224 atoms): 7,705 s on 32 vCPUs (AMD EPYC).", "rev-vdW-DF2 single point on a molecule in its crystal's shape, in VASP (112 atoms): 414 s on 32 vCPUs (AMD EPYC).", "a search of a molecule's shapes, with the learned potential OrbMol-v2, 3 runs (28 to 112 atoms): 43 to 351 s each on 8 vCPUs (AMD EPYC).", "rev-vdW-DF2 relaxation of a molecule in VASP, 2 runs (112 atoms): 1,379 to 1,552 s each on 32 vCPUs (AMD EPYC).", "single points on a molecule, up to r²SCAN+rVV10, in VASP (112 atoms): 1,567 s on 32 vCPUs (AMD EPYC).", "single points on a molecule, up to PBE0, in VASP (112 atoms): 1,593 s on 32 vCPUs (AMD EPYC).", "r²SCAN single point on a molecule, to choose its spin, in VASP, 2 runs (28 atoms): 68 to 98 s each on 16 vCPUs (AMD EPYC).", "rev-vdW-DF2 relaxation of a molecule in VASP, 2 runs (28 atoms): 234 to 697 s each on 16 vCPUs (AMD EPYC).", "single points on a molecule, up to r²SCAN+rVV10, in VASP (28 atoms): 227 s on 16 vCPUs (AMD EPYC).", "single points on a molecule, up to PBE0, in VASP (28 atoms): 217 s on 16 vCPUs (AMD EPYC)."]}